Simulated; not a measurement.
{"formula": "MgHgZn2S4", "space_group": "I-42m", "property": "point defect", "of": {"defect": "Li on Zn's site"}, "method": {"name": "HSE06 supercell at one k-point, with the atoms held where r²SCAN left them after a search in PBEsol, and corrected for its size", "program": "VASP 6.6.1, with our DFT code for the band gap and the permittivities, and pydefect 0.10.1 for the correction", "known_error": "Only two deep acceptors' levels were checked, which were 0.06 and 0.13 eV deeper than measured; it binds localised holes less deeply than our study in r²SCAN, by up to 2 eV in the widest gaps."}, "notes": ["VASP then ran HSE06 on four of the defect's structures and on the perfect cell, with the atoms held. Those are the states that were stable in r²SCAN or might become so, and the hybrid hasn't tested any other charge. The valence-band top is the perfect cell's highest level, moved by r²SCAN's step from its k-point to the true top, and the gap of 2.7 eV is HSE06's by our DFT code. These values leave out spin–orbit coupling, which hardly changes the ground state's gap.", "This Li has no valence electron left to give once the defect's charge is −1, so at +1 the further holes are on the host's atoms. Only the nearest neighbours are listed, so longer bonds may be left out.", "The remaining notes are on the crystal's structure and ground state.", "The gap in r²SCAN is typically 20 to 30% too narrow, by our tests."], "caution": "Some of these results are doubtful; see the notes after them.", "values": {"host_band_gap_eV": 2.68, "stable_charges": [1, -1], "further_charges_may_be_stable": true, "transition_levels": [{"charges": "+1/-1", "above_valence_band_eV": 0.4, "below_conduction_band_eV": 2.28}]}, "structure": {"cell": {"a": 5.544, "c": 11.337}, "sites": [["Mg", "2a", 0, 0, 0], ["Hg", "2b", 0, 0, 0.5], ["Zn", "4d", 0, 0.5, 0.25], ["S", "8i", 0.2406, 0.2406, 0.1358]], "relaxed_in": "r²SCAN", "starting_structure": "a calculated one from the Alexandria database"}, "ground_state": {"method": "r²SCAN", "program": "our DFT code", "energy_above_hull_meV_per_atom": 31, "magnetic_order": "none"}, "notes_on_the_results": {"notes": ["Charges from +3 to −1 were calculated, in a supercell of 48 atoms whose images lie 10.4 Å apart. There, at one mean-value k-point, away from Γ, VASP relaxed 15 defect structures with PBEsol, and then, with r²SCAN, the best at each charge that the defect held. A relaxation stops, often at its first step in the second functional, once it is predicted to gain under 4 meV more in the first or 8 meV in the second, and that gain is counted. One that runs out of steps may have up to 50 meV left. The size correction (after Kumagai and Oba) uses a static permittivity of 9.9.", "As the Fermi level rises through the gap, the defect's charge goes from +1 to −1. (+1/−1) lies 0.40 eV above the valence-band top and 2.28 eV below the conduction-band bottom. It takes more than one electron at once (negative U), and there the charge 0 lies 0.30 eV higher by a hydrogen-like estimate.", "Counting from the valence-band top, the study from r²SCAN's energies, in the same gap, has (+1/0) at 0.25 eV; (0/−1) at 0.33 eV. That study's energy at a charge of 0 isn't plain r²SCAN's, whose self-interaction tends to spread a carrier. The trapped hole's energy is taken from its orbital, as calculated in the same structure without that carrier.", "At a charge of −1, it has 4 S at 2.41 Å, where Zn had 4 S at 2.35 Å. At a charge of +1, it has 4 S at 2.29 to 2.41 Å, where Zn had 4 S at 2.35 Å, and lies 0.5 Å off the site, and 2 S atoms have moved 0.8 to 0.9 Å off their sites, and two S have formed a bond of 2.12 Å.", "With self-interaction taken out, the study in r²SCAN traps a hole 0.33 eV from the valence-band top, at a charge of 0. Methods can differ by half an eV or more on such a carrier, even on one structure.", "A charge of 0 came out stable in r²SCAN, and here its energy is only an estimate, so the level that skips it may be false.", "HSE06 often makes so wide a gap too narrow, by a few tenths of an eV or, in the widest, by over 2 eV, so levels may lie further from one edge or both than is given, and one just inside the true gap may be missed."]}, "run_times": {"this_property": ["Our DFT code, r²SCAN single point (8 atoms, 75 k-points): 6 s on 4 vCPUs (AMD EPYC).", "Our DFT code, HSE06 single point (8 atoms, 75 k-points): 24 s on 16 vCPUs (AMD EPYC).", "Our DFT code, r²SCAN single point with band energies (8 atoms, 147 k-points, bands at 4 k-points): 8 s on 4 vCPUs (AMD EPYC).", "Our DFT code, r²SCAN DFPT Γ-point phonons, permittivity and Born charges with their ground state (8 atoms, 5×5×5 k-mesh, further k-points of its own for the field's response): 35 s on 16 vCPUs (AMD EPYC).", "pydefect, finite-size charge corrections, 24 runs: 2 to 3 s each on 4 vCPUs, summing to 58 s.", "Its runs, timed or not, include those on the perfect crystal, and the semilocal search for the defect's structures."]}}